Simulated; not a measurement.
{"formula": "CeC2", "space_group": "I4/mmm", "property": "relaxed structure and ground state", "method": {"name": "PBE", "program": "dft", "in_general": "The crystal is relaxed with density functional theory in a plane-wave PAW code, using PBE, a GGA functional, with spin. DFT starts from a learned potential's guess (PET-MAD or PET-OMat) where that lies near the starting structure, and from the starting structure too where the guess goes far. A few collinear magnetic orders are tried wherever a moment survives, and the relaxation keeps the starting symmetry unless such an order lowers it. All this is at 0 K, for perfectly ordered crystals, without zero-point energy, spin–orbit coupling, a Hubbard U or long-range dispersion forces."}, "notes": ["Ce's 4f electrons are in the valence. Functionals often place such levels poorly, and we haven't tested PBE on them."], "values": {"volume_Å3_per_atom": 14.97, "density_g_per_cm3": 6.07, "formation_energy_eV_per_atom": -0.158, "band_gap_eV": 0.0, "magnetic_order": "none"}, "structure": {"cell": {"a": 3.771, "c": 6.314}, "sites": [["Ce", "2a", 0, 0, 0], ["C", "4e", 0, 0, 0.3962]], "relaxed_in": "PBE", "starting_structure": "a measured one from the Crystallography Open Database", "before_relaxation": {"space_group": "I4/mmm", "cell": {"a": 3.875, "c": 6.477}, "sites": [["Ce", "2a", 0, 0, 0], ["C", "4e", 0, 0, 0.4011]]}}, "measured": ["Measured at an unlisted temperature: a = 3.875 Å and c = 6.477 Å (Atoji, Journal of Chemical Physics 46, 1891, 1967; COD 1528322). The relaxed volume is 7.7% smaller. In the measured cell, the relaxed fractional coordinates put every atom within 0.04 Å of its measured place. One C atom's nearest C in the measured crystal lies at 1.28 Å, and in the relaxed one those two lie 1.31 Å apart. Either the calculation or the measurement may be at fault, since published coordinates are often much less sure than the cell."], "notes_on_the_results": {"notes": ["Relaxed CeC₂: space group I4/mmm, 3 atoms in the primitive cell, 14.97 Å³ per atom, 6.07 g/cm³", "Neighbours: Ce has 10 C (2 at 2.50 and 8 at 2.75 Å) and 4 Ce at 3.77 Å. C has 1 C at 1.31 Å and 5 Ce (1 at 2.50 and 4 at 2.75 Å).", "Formation energy: −0.158 eV per atom, from fcc Ce (space group Fm-3m) and graphite (space group P6_3/mmc).", "Magnetism: no moments. No lower state came from starting with parallel or opposed spins.", "Band gap (PBE): none, so it is a metal. The density of states at the Fermi level, averaged over about 0.1 eV, is 1.30 per eV per atom."]}, "run_times": {"this_calculation": ["PBE single point, 10 runs: from 2 s (3 atoms, 864 k-points, light settings) to 27 s (6 atoms, 500 k-points, spin-polarised, light settings) on 4 vCPUs (Intel Xeon), summing to 2.0 min.", "PBE relaxation, 2 runs (3 atoms): 10 s (800 k-points, 6 steps) and 35 s (4,800 k-points, 4 steps) on 4 vCPUs (Intel Xeon).", "PBE single point with band energies (3 atoms, 1,024 k-points, bands at 424 k-points): 4 s on 4 vCPUs (AMD EPYC).", "Together these used 11 vCPU-minutes."]}}